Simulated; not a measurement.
{"formula": "Sr3Si2As4", "space_group": "C2/c", "property": "point defect", "of": {"defect": "interstitial H"}, "method": {"name": "DD-RSH-CAM supercell at one k-point, with the atoms held where r²SCAN+rVV10 left them after a search in PBEsol, and corrected for its size", "program": "VASP 6.6.1, with our DFT code for the band gap and the permittivities, and pydefect 0.10.1 for the correction", "known_error": "Hydrogen's levels were 0.13 eV from measured ones on average in eight semiconductors."}, "notes": ["Charges from +1 to −1 were calculated, in a supercell of 54 atoms whose images lie 10.5 Å apart. There, at one mean-value k-point, away from Γ, VASP relaxed 14 defect structures with PBEsol, and then, with r²SCAN+rVV10, the best at each charge that the defect held. A relaxation stops, often at its first step in the second functional, once it is predicted to gain under 4 meV more in the first or 8 meV in the second, and that gain is counted. One that runs out of steps may have up to 50 meV left. The size correction (after Kumagai and Oba) uses a static permittivity of 13.2 to 15.1 by axis.", "Only its likeliest places were calculated, so a lower one may have been missed. Only the nearest neighbours are listed, so longer bonds may be left out.", "The remaining notes are on the crystal's structure and ground state.", "The gap in r²SCAN+rVV10 is typically 20 to 30% too narrow, by our tests."], "values": {"host_band_gap_eV": 1.59, "stable_charges": [1, -1], "transition_levels": [{"charges": "+1/-1", "above_valence_band_eV": 1.15, "below_conduction_band_eV": 0.44}]}, "structure": {"cell": {"a": 9.197, "b": 16.824, "c": 7.373, "beta": 122.49}, "sites": [["Sr", "4e", 0, 0.0582, 0.25], ["Sr", "4e", 0, 0.5655, 0.25], ["Sr", "4e", 0, 0.8136, 0.25], ["Si", "8f", 0.1514, 0.3209, 0.3441], ["As", "8f", 0.245, 0.4334, 0.2523], ["As", "8f", 0.2467, 0.1968, 0.2816]], "relaxed_in": "r²SCAN+rVV10", "starting_structure": "a measured one from the Crystallography Open Database"}, "ground_state": {"method": "r²SCAN+rVV10", "program": "our DFT code", "energy_above_hull_meV_per_atom": 0, "magnetic_order": "none"}, "notes_on_the_results": {"notes": ["VASP then ran DD-RSH-CAM on three of the defect's structures and on the perfect cell, with the atoms held. Those are the states that were stable in r²SCAN or might become so, and the hybrid hasn't tested any other charge. The valence-band top is the perfect cell's highest level, moved by r²SCAN's step from its k-point to the true top, and the gap of 1.6 eV is DD-RSH-CAM's by our DFT code. DD-RSH-CAM's share of exact exchange falls from 100% at short range to 12% at long range, which is the inverse of the crystal's electronic permittivity, and is half way between at 0.4 Å.", "As the Fermi level rises through the gap, the defect's charge goes from +1 to −1. (+1/−1) lies 1.15 eV above the valence-band top and 0.44 eV below the conduction-band bottom. It takes more than one electron at once (negative U), and there the charge 0 lies 0.41 eV higher by a hydrogen-like estimate.", "Counting from the valence-band top, the study from r²SCAN+rVV10's energies, in HSE06's gap of 1.5 eV, has (+1/−1) at 0.97 eV. That puts (+1/−1) 0.53 eV below HSE06's conduction-band bottom.", "At a charge of +1, it has 1 As at 1.55 Å. At a charge of −1, it has 1 Si at 1.58 Å, and one Si atom has moved 0.7 Å towards it."]}, "run_times": {"this_property": ["Our DFT code, r²SCAN DFPT permittivity and Born charges with their ground state (18 atoms, 48 k-points, further k-points of its own for the field's response): 6 s on one H100 GPU.", "Our DFT code, RPA@r²SCAN dielectric matrix at one q-point with its ground state (18 atoms, 3 k-points, 2,007 empty bands, 150 eV screening cutoff): 2.0 min on 16 vCPUs (AMD EPYC).", "Our DFT code, DD-RSH-CAM single point (18 atoms, 36 k-points): 2.6 min on 32 vCPUs (AMD EPYC).", "Our DFT code, DD-RSH-CAM's screened stand-in single point with band energies (18 atoms, 36 k-points, bands at 6 k-points): 3.5 min on 32 vCPUs (AMD EPYC).", "Our DFT code, r²SCAN single point (18 atoms, 3×3×3 k-mesh): 10 s on 4 vCPUs (AMD EPYC).", "Our DFT code, r²SCAN single point (18 atoms, 90 k-points): 10 s on 16 vCPUs (AMD EPYC).", "Our DFT code, r²SCAN single point with band energies (18 atoms, 3×3×3 k-mesh, bands at 66 k-points): 15 s on 16 vCPUs (AMD EPYC).", "Our DFT code, r²SCAN single point with band energies, 2 runs (18 atoms): 11 s (3×3×3 k-mesh, bands at 5 k-points) and 20 s (40 k-points, bands at 4 k-points) on 4 vCPUs (AMD EPYC).", "Our DFT code, HSE06 single point with band energies (18 atoms, 36 k-points, bands at 5 k-points): 3.0 min on 32 vCPUs (AMD EPYC).", "Our DFT code, r²SCAN DFPT Γ-point phonons, permittivity and Born charges with their ground state (18 atoms, 48 k-points, further k-points of its own for the field's response): 3.0 min on 16 vCPUs (AMD EPYC).", "pydefect, finite-size charge corrections, 16 runs: 2 to 5 s each on 4 vCPUs (AMD EPYC), summing to 51 s.", "Its runs, timed or not, include those on the perfect crystal, and the semilocal search for the defect's structures."]}}